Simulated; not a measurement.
{"formula": "MgAl2O4", "space_group": "Fd-3m", "property": "the band gap in LAK, TASK, mTASK or HLE17, semilocal stand-ins for a hybrid", "method": {"name": "a meta-GGA made for gaps, starting from the crystal as relaxed in r²SCAN", "program": "VASP 6.6.1", "settings": {"functional": "mTASK"}, "run_in": "mTASK", "in_general": "Each meta-GGA is self-consistent on the ground state's structure and magnetic order, without spin–orbit coupling. In our tests against measured gaps, mean errors for s–p semiconductors and wide-gap insulators were: TASK +0.1 and −0.5 eV, mTASK +0.4 and +0.5, LAK −0.2 and −2.4, HLE17 −0.3 and −1.7, and r²SCAN −0.6 and −2.5. All were low for oxides with empty d shells, and TASK averaged −0.7 in oxides and fluorides. VASP gives the levels, and our own scripts find the band edges. Any check in GPAW calls Libxc through a wrapper of our own for LAK and HLE17, and makes some of its PAW files afresh."}, "values": {"band_gap_in_mTASK_in_eV": 8.33, "excess_of_the_least_direct_gap_over_the_band_gap_in_mTASK_in_eV": 0.01}, "structure": {"origin_choice": 2, "cell": {"a": 8.084}, "sites": [["Mg", "8a", 0.125, 0.125, 0.125], ["Al", "16d", 0.5, 0.5, 0.5], ["O", "32e", 0.2636, 0.2636, 0.2636]], "relaxed_in": "r²SCAN", "starting_structure": "a measured one from the Crystallography Open Database"}, "notes_on_the_results": {"notes": ["Band gap in mTASK, by VASP, on the structure that r²SCAN gave: 8.33 eV, indirect, from a point near k = (0.24, 0.24, 0.05) to Γ. At their nearest, the two edges' k-points lie 0.26 Å⁻¹ apart. The least direct gap is 8.35 eV, at Γ. Here k is in the reciprocal axes of the conventional cell.", "Band gap in r²SCAN itself, by our DFT code in the ground state: 6.20 eV, indirect, from a point near k = (0.24, 0.24, 0.05) to Γ."]}, "run_times": {"this_calculation": ["VASP, mTASK ground state and band-edge search (14 atoms, 4×4×4 k-mesh): 74 s on 16 vCPUs (AMD EPYC)."]}}